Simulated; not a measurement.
{"formula": "Ca3SbAs", "space_group": "Pmmn", "property": "Seebeck coefficient against doping and temperature", "of": {"carriers": "holes"}, "method": {"name": "Boltzmann equation at a constant relaxation time, on r²SCAN's bands with spin–orbit coupling and without rVV10", "program": "The DFT code and BoltzTraP2 26.3.1", "known_error": "In our tests on 18 doped crystals with gaps under 1 eV in r²SCAN, it missed 76 measured coefficients by 24 μV/K in the median, and nine in ten by under 100. Our checks add no k-points between the lines that a note describes, so a value can occasionally be off by several times what they show, above all where many bands cross near an edge, as in a supercell."}, "notes": ["Each mass is that of one parabolic band with as many holes and the same conductivity or Seebeck coefficient. Those are of the holes alone, and count the undoped crystal's own among them.", "While one sign of carrier conducts, the coefficient depends on how the relaxation time changes with energy, and not on its length. The second set of values has scattering in proportion to the density of states, which in doped crystals missed measurements by more, nearly always falling short, and sometimes had the wrong sign.", "The highest power factor is sought among the dopings of 10¹⁷ to 10²¹ per cm³ that give the coefficient the carriers' own sign, and leave the Fermi level within 0.5 eV of the gap.", "Doping only moves the Fermi level in the static crystal's bands, which is crude at 10²¹ per cm³. Phonon drag and polarons are left out, and whether the crystal can be so doped or so heated isn't calculated.", "The remaining notes are on the crystal's structure and ground state.", "Without spin–orbit coupling, a narrow gap in r²SCAN+rVV10 of a compound of Sb, Te, Hg or Tl can be too wide as well as too narrow."], "caution": "Some of these results are doubtful; see the notes after them.", "values": {"net_doping_per_cm3": [1e+18, 1e+19, 1e+20, 1e+21], "seebeck_coefficient_microvolt_per_K": {"300 K": [456, 264, 107, 18], "600 K": [561, 364, 182, 60], "900 K": [525, 430, 242, 102]}, "seebeck_coefficient_with_scattering_by_density_of_states_microvolt_per_K": {"300 K": [390, 198, 46, -16], "600 K": [487, 290, 109, -12], "900 K": [467, 350, 161, 10]}, "seebeck_coefficient_by_axis_microvolt_per_K": {"a": {"300 K": [464, 272, 122, 50], "600 K": [592, 396, 218, 134], "900 K": [483, 496, 313, 186]}, "b": {"300 K": [456, 263, 106, 9], "600 K": [558, 362, 178, 34], "900 K": [596, 418, 227, 64]}, "c": {"300 K": [449, 255, 88, 10], "600 K": [533, 336, 147, 46], "900 K": [96, 388, 206, 89]}}, "conductivity_over_relaxation_time_1e18_per_ohm_m_s": {"300 K": [0.05, 0.49, 4.0, 17], "600 K": [0.036, 0.36, 3.1, 16], "900 K": [0.03, 0.26, 2.4, 14]}, "conductivity_over_relaxation_time_by_axis_1e18_per_ohm_m_s": {"a": {"300 K": [0.018, 0.18, 1.6, 11], "600 K": [0.015, 0.15, 1.4, 12], "900 K": [0.017, 0.14, 1.4, 13]}, "b": {"300 K": [0.12, 1.1, 9.2, 38], "600 K": [0.084, 0.83, 7.2, 34], "900 K": [0.063, 0.59, 5.3, 28]}, "c": {"300 K": [0.014, 0.14, 1.1, 1.9], "600 K": [0.0091, 0.089, 0.72, 2.1], "900 K": [0.0088, 0.056, 0.48, 2.1]}}, "undoped_seebeck_coefficient_microvolt_per_K": {"600 K": -93, "900 K": -125}, "undoped_seebeck_coefficient_with_scattering_by_density_of_states_microvolt_per_K": {"600 K": -153, "900 K": -49}, "undoped_seebeck_coefficient_by_axis_microvolt_per_K": {"a": {"600 K": -595, "900 K": -370}, "b": {"600 K": 690, "900 K": 492}, "c": {"600 K": -818, "900 K": -683}}, "undoped_conductivity_over_relaxation_time_1e18_per_ohm_m_s": {"600 K": 0.00029, "900 K": 0.014}, "undoped_conductivity_over_relaxation_time_by_axis_1e18_per_ohm_m_s": {"a": {"600 K": 0.00026, "900 K": 0.013}, "b": {"600 K": 0.00038, "900 K": 0.017}, "c": {"600 K": 0.00023, "900 K": 0.013}}, "undoped_carriers_of_each_sign_per_cm3": {"600 K": 3700000000000000.0, "900 K": 2.4e+17}, "fermi_level_below_the_valence_band_top_eV": {"300 K": [-0.07, -0.01, 0.08, 0.29], "600 K": [-0.21, -0.09, 0.04, 0.26], "900 K": [-0.38, -0.21, -0.02, 0.23]}, "conductivity_mass_in_electron_masses": {"300 K": [0.56, 0.58, 0.71, 1.7], "600 K": [0.78, 0.79, 0.9, 1.8], "900 K": [1.1, 1.1, 1.2, 2.0]}, "seebeck_mass_in_electron_masses": {"300 K": [0.75, 0.76, 0.84, 0.6], "600 K": [0.84, 0.85, 0.88, 1.0], "900 K": [0.95, 0.95, 0.98, 1.2]}, "highest_power_factor_over_relaxation_time_1e10_W_per_m_K2_s": {"300 K": 4.7, "600 K": 10, "900 K": 16}, "doping_at_that_power_factor_per_cm3": {"300 K": 6e+19, "600 K": 1e+20, "900 K": 3e+20}, "seebeck_coefficient_at_that_power_factor_microvolt_per_K": {"300 K": 139, "600 K": 160, "900 K": 160}, "gap_of_these_bands_eV": 1.0}, "structure": {"origin_choice": 2, "cell": {"a": 4.525, "b": 7.194, "c": 9.097}, "sites": [["Ca", "2a", 0.25, 0.25, 0.0707], ["Ca", "4e", 0.25, 0.0124, 0.6632], ["Sb", "2b", 0.25, 0.75, 0.1505], ["As", "2a", 0.25, 0.25, 0.3941]], "relaxed_in": "r²SCAN+rVV10", "starting_structure": "a calculated one from the Alexandria database"}, "ground_state": {"method": "r²SCAN+rVV10", "program": "dft", "energy_above_hull_meV_per_atom": 6, "magnetic_order": "none"}, "notes_on_the_results": {"notes": ["The undoped crystal's own electrons and holes change the coefficient by 10 μV/K or more up to 10¹⁸ per cm³ at 900 K, and the second set's often at heavier doping and lower temperature too. Those values hang on the gap, and on giving electrons and holes the same relaxation time. r²SCAN usually makes a gap too narrow. HSE06 gives these bands a gap of 1.19 eV.", "The bands have a gap of 1.00 eV, against a gap of 1.04 eV without spin–orbit coupling.", "Within 0.3 eV of their top, the valence bands have maxima at Γ (one valley).", "The sums count the calculated bands' states within 1.2 eV of the band edges, with BoltzTraP2's limit on the Fermi function's argument (fd._FD_XMAX) set to 60. For the second set, our script finds the mean squared velocity at each energy in bins of 0.005 meV, on up to eight randomly shifted k-meshes.", "BoltzTraP2 interpolated the bands from 747 k-points that symmetry leaves distinct, and misses further points near the edges by about 1 meV. The crystal's lattice planes lie up to 9.1 Å apart, so each k-point near a band edge was put on a line of 16 across the zone, at right angles to those planes. As a check, the sums were repeated with lines of half as many, and with a Fourier series that is smoother from one line to the next, each time with other random shifts. That changes the given tables of Seebeck coefficients and conductivities by 1% or less, with a coefficient's size taken as at least 86 μV/K and at most 500.", "The undoped values hang on the gap, and the coefficient above all on the assumption that electrons and holes have the same relaxation time. At 600 K they hold only for a perfect crystal, since a real one's defects can outnumber so few carriers. At 300 K so few carriers cross the gap that they aren't given.", "The values without an axis are for grains of all orientations side by side. It can conduct under 5% as well along c as it does at best, so the coefficient there is of little use, and a few carriers of the other sign can set it."]}, "run_times": {"this_property": ["r²SCAN single point, 2 runs (10 atoms): 8 s (36 k-points) and 15 s (120 k-points) on 4 vCPUs (AMD EPYC).", "r²SCAN single point with band energies, 2 runs (10 atoms, 36 k-points): 15 s (bands at 69 k-points) and 16 s (bands at 4 k-points) on 4 vCPUs.", "r²SCAN+SOC single point with band energies, 3 runs (10 atoms, 36 k-points): from 13 s (bands at 36 k-points) to 52 s (bands at 39 k-points) on 16 vCPUs, summing to 89 s.", "r²SCAN+SOC single point with band energies, 3 runs (10 atoms, 36 k-points): from 68 s to 2.1 min (both of those: bands at 203 k-points) on 16 vCPUs (Intel Xeon), summing to 5.3 min.", "BoltzTraP2, band interpolation and Boltzmann transport, 3 runs (10 atoms, 13 bands): from 12 s (747 irreducible k-points) to 15 s (403 irreducible k-points) on 4 vCPUs (AMD EPYC), summing to 40 s.", "BoltzTraP2, band interpolation and search for valleys (10 atoms, 13 bands, 143 irreducible k-points): 3 s on 4 vCPUs (AMD EPYC).", "Together these used 1.9 vCPU-hours."]}}